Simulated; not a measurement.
{"formula": "Cs3Cu2CdBr9", "space_group": "P-3m1", "property": "magnetic ground state among collinear orders", "method": {"name": "r²SCAN+rVV10", "program": "dft", "known_error": "On oxides and halides that come out as metals without a U in our tests, it told rightly whether a magnet has a net moment or is an antiferromagnet in 25 of 44, and gave moments to 32 of 38 that have no magnetic order. Its competing phases and elements may have used any of our builds. Put on one zero, their energies agreed within 0.13 meV per atom in nine of ten, but about one magnetic run in fifty ended in another state."}, "notes": ["The moments are spins alone, and a site's is that within a sphere whose radius is about 0.4 of its atom's shortest bond.", "A label such as Br1 counts that element's sites, in the structure's order.", "Without a U, r²SCAN+rVV10 can turn an insulating oxide or halide with moments into a metal.", "r²SCAN+rVV10 can give a metal moments that are too large, or that the real one lacks, and can choose the wrong order."], "caution": "Some of these results are doubtful; see the notes after them.", "structure": {"cell": {"a": 7.451, "c": 9.146}, "sites": [["Cs", "1a", 0, 0, 0], ["Cs", "2d", "1/3", "2/3", 0.3348], ["Cu", "2d", "1/3", "2/3", 0.8439], ["Cd", "1b", 0, 0, 0.5], ["Br", "3e", 0.5, 0, 0], ["Br", "6i", 0.1721, 0.8279, 0.6763]], "relaxed_in": "r²SCAN+rVV10", "starting_structure": "a calculated one from the Alexandria database"}, "values": {"magnetic_order": "antiferromagnetic", "kind_of_order_is_decided_in_this_method": false, "net_moment_μB_per_formula_unit": 0.0, "site_moments_μB": {"Cu": [0.22, -0.22], "Br1": [0.05, -0.05, 0.0], "Br2": [0.02, -0.02]}, "list_of_orders": [{"order": "the ground state's order (spins opposed in 1/3 of the Cu–Cu pairs at 5.16 Å and 1/3 at 7.62 Å)", "energy_meV_per_magnetic_atom": -2.7}, {"order": "spins opposed in 1/3 of the Cu–Cu pairs at 5.16 Å and 2/3 at 7.62 Å", "energy_meV_per_magnetic_atom": -2.1}, {"order": "no moments", "energy_meV_per_magnetic_atom": 0}]}, "ground_state": {"method": "r²SCAN+rVV10", "program": "dft", "energy_above_hull_meV_per_atom": 35}, "notes_on_the_results": {"notes": ["By their coarse meshes of k-points, the list's energies can be several meV off.", "The magnetic order is undecided, since the lowest states are too close to rank with confidence. The values are for one of them. Spins are opposed in 1/3 of the Cu–Cu pairs at 5.16 Å and in 2/3 at 7.45 Å. The spins form (100) layers 2.1 to 4.3 Å apart, two up and two down. The pairs that Br bridges at over 140° are Cu–Br–Cu at 5.16 Å (180°), 1/3 opposed.", "This is the lowest state found from nine collinear starts. The list's distances and energies, per Cu, are from rougher runs with fewer k-points, on the structure relaxed from parallel spins. With the full k-points, and relaxed only where that promised a gain, this state lies 0.8 meV per Cu below the state without moments. Relaxing this order promised next to no gain, so its structure is the one to which the parallel start relaxed.", "The ground state's Fermi level lies about 0.5 eV below a gap of about 1.1 eV, with 4 holes between them for every 30 atoms."]}}